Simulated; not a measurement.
{"formula": "SrMgAuGe2", "space_group": "I-4m2", "property": "optical response and colour of a metal", "method": {"name": "r²SCAN", "program": "dft", "known_error": "In our tests on 21 metals, its reflectance near 633 nm missed the measured one by 4 percentage points in the median, but by 19 to 28 in copper, TiN and AuAl₂, and in an earlier test by 38 in VN."}, "notes": ["The spectrum is that of independent particles, without local fields or spin–orbit coupling. The free electrons' damping isn't calculated, but taken as 0.1 eV. The transitions between bands are smeared by 0.1 eV, and their lifetimes, which would smooth peaks and dips, are left out.", "A reflectance is a flat surface's at normal incidence, and the colour is that of its mirror reflection in daylight. They and ε are means over polarisations. The film is free-standing and has that mean ε, and the sunlight is AM1.5G. The sphere is far smaller than the wavelength, and a value for a range is a mean over photon energy.", "r²SCAN puts the filled d bands of Au too high, so any transitions from them begin too low, in a true metal by some tenths of an eV.", "The lowest plasmon is taken as the first energy at which ε₁ rises through zero with an ε₂ under 2, or under 5 if that zero is sharp. The strongest peak of energy loss can lie far higher. Over 8 eV ε₁ often grazes zero, so the plasmon can be many eV wide, and another zero could have counted. Its energy hasn't been tested against measurement."], "structure": {"cell": {"a": 4.389, "c": 11.261}, "sites": [["Sr", "2a", 0, 0, 0], ["Mg", "2c", 0, 0.5, 0.25], ["Au", "2d", 0, 0.5, 0.75], ["Ge", "4e", 0, 0, 0.3893]], "relaxed_in": "r²SCAN", "starting_structure": "a guess, made by putting other elements into a known structure and scaling its cell"}, "values": {"unscreened_plasma_energy_of_free_electrons_eV": 4.52, "polarisation_of_plasmon_and_onset": "none, as they are those of the mean ε", "lowest_plasmon_eV": 13.47, "interband_onset_eV": null, "reflectance_percent": {"450 nm": 45, "550 nm": 44, "633 nm": 42, "650 nm": 43}, "permittivity_at_633_nm": {"ε1": 1.7, "ε2": 15}, "interband_ε2": {"0.5 eV": 9.3, "0.75 eV": 10, "1 eV": 11, "1.25 eV": 13, "1.5 eV": 16, "2 eV": 14, "3 eV": 13, "5 eV": 7.3}, "colour_CIELAB": {"L*": 72, "a*": -2, "b*": -1, "C*": 2}, "sunlight_absorbed_by_an_opaque_piece_percent": 51, "daylight_through_a_10_nm_film_percent": 33, "width_of_hyperbolic_range_eV": 0.0, "absorption_of_a_small_sphere_in_water_um2_per_um3": {"400 to 700 nm": 14, "700 to 1350 nm": 9.3}, "mean_interband_ε2_from_800_to_2500_nm": 12}, "ground_state": {"method": "r²SCAN", "program": "dft", "energy_above_hull_meV_per_atom": 18, "magnetic_order": "none"}, "notes_on_the_results": {"notes": ["The mean ε₁ first rises through zero at 1.04 eV, but with an ε₂ of 13 that is too damped to count as a plasmon. The lowest zero that is sharp, or has little loss, is the plasmon at 13.47 eV.", "Up to 8 eV, the mean ε₂ of the transitions between bands has local peaks of 18 at 1.7 eV and 14 at 4.4 eV. It is already over 1 at 0.3 eV, the lowest energy that is looked at, so no onset is given. A clear window, in which it stays under 1 just above the plasmon, is looked for only where the plasmon lies under 5 eV.", "At 633 nm, by axis, ε is 5.5 + 8.0i across c and −5.9 + 30i along c. Depending on the polarisation, it reflects 32% across c and 63% along c, a contrast of 31 points.", "The absorption of a small sphere of it in water has no strong, clear peak between 0.5 and 5 eV, but rises to 74 μm² per μm³ by 5 eV. The sphere's plasmon needs ε₁ near −3.5 and a small ε₂.", "From 1.77 eV to 4.34 eV, ε₁ is negative for one polarisation and positive for another, and that is the widest of several such stretches. But to count as hyperbolic it has to be larger in size than ε₂ in both, and no such range is 0.05 eV wide. Within that stretch it comes nearest at 2.56 eV, where ε is 7.8 + 11i across c and −8.1 + 14i along c."]}, "run_times": {"this_property": ["r²SCAN single point with independent-particle optics (5 atoms, 576 k-points, 71 bands, k·p interpolation between the k-points): 48 s on 4 vCPUs (AMD EPYC)."]}}